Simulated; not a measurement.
{"series": "Responses to fields and strains: AlN with 4 X on cation sites and 4 Zr on cation sites, in a cell of 48 formula units, stress-free", "what_changes": "the element X", "about": "These values are gathered from the members' own records, and the series may have further members that aren't given here. A pair of members is compared in the methods that have both. The methods disagree on it if two put it in opposite orders, each by more than any stated margin, and it's otherwise too close to tell if one is within that margin. Signs are counted likewise. A percentage is null where the mean size is within the margin. Agreement between methods doesn't show that they're right.", "quantities": [{"quantity": "the wurtzite phase's static permittivity along c", "methods_and_checks": ["DFT, for one domain at 0 K, from structures that the learned potential PET-MAD proposed. Each functional has its own relaxations. Against measurements, the static permittivity of stress-free cells in r²SCAN+rVV10 had errors of −35 to +15% (9 values) in AlN and its alloys."], "members": [{"member": "Mg", "r²SCAN+rVV10": 11.14, "r²SCAN": 11.17, "PBEsol": 11.98, "LDA": 11.68, "HSE06": 11.15}, {"member": "Ca", "r²SCAN+rVV10": 11.29, "r²SCAN": 11.33, "PBEsol": 12.11, "LDA": 11.83, "HSE06": 11.24}, {"member": "Zn", "r²SCAN+rVV10": 11.69, "r²SCAN": 11.76, "PBEsol": 12.59, "LDA": 12.23, "HSE06": 11.68}, {"member": "Be", "r²SCAN+rVV10": 13.16, "r²SCAN": 13.48, "PBEsol": 13.65, "LDA": 13.27, "HSE06": 13.49}, {"member": "Sr", "r²SCAN+rVV10": 11.77, "r²SCAN": 11.85, "PBEsol": 12.57, "LDA": 12.27, "HSE06": 11.73}], "agreement": {"margin": 0.05, "all methods": {"on_each_member's_sign": {"agree": 5, "disagree": 0}, "on_each_pair's_order": {"agree": 9, "disagree": 0, "too_close_to_tell": 1}}, "r²SCAN against r²SCAN+rVV10": {"on_each_member's_sign": {"agree": 5, "disagree": 0}, "on_each_pair's_order": {"agree": 10, "disagree": 0}, "mean_difference": 0.108, "mean_absolute_difference_as_percent_of_the_mean_size": 0.9, "mean_absolute_difference_in_changes_between_members_as_percent_of_their_mean_size": 13.7}, "PBEsol against r²SCAN+rVV10": {"on_each_member's_sign": {"agree": 5, "disagree": 0}, "on_each_pair's_order": {"agree": 9, "disagree": 0, "too_close_to_tell": 1}, "mean_difference": 0.77, "mean_absolute_difference_as_percent_of_the_mean_size": 6.5, "mean_absolute_difference_in_changes_between_members_as_percent_of_their_mean_size": 19.0}, "LDA against r²SCAN+rVV10": {"on_each_member's_sign": {"agree": 5, "disagree": 0}, "on_each_pair's_order": {"agree": 9, "disagree": 0, "too_close_to_tell": 1}, "mean_difference": 0.446, "mean_absolute_difference_as_percent_of_the_mean_size": 3.8, "mean_absolute_difference_in_changes_between_members_as_percent_of_their_mean_size": 19.9}, "HSE06 against r²SCAN+rVV10": {"on_each_member's_sign": {"agree": 5, "disagree": 0}, "on_each_pair's_order": {"agree": 9, "disagree": 0, "too_close_to_tell": 1}, "mean_difference": 0.048, "mean_absolute_difference_as_percent_of_the_mean_size": 0.7, "mean_absolute_difference_in_changes_between_members_as_percent_of_their_mean_size": 17.9}}}, {"quantity": "the wurtzite phase's e33, in C/m²", "methods_and_checks": ["DFT, for one domain at 0 K, from structures that the learned potential PET-MAD proposed. Each functional has its own relaxations. Against measurements, the constants e of stress-free cells in r²SCAN+rVV10 had errors of −13 to +24% (14 values) in AlN and its alloys."], "members": [{"member": "Mg", "r²SCAN+rVV10": 1.92, "r²SCAN": 1.85, "PBEsol": 2.01, "LDA": 2.1, "HSE06": 1.93}, {"member": "Ca", "r²SCAN+rVV10": 1.73, "r²SCAN": 1.68, "PBEsol": 1.84, "LDA": 1.93, "HSE06": 1.75}, {"member": "Zn", "r²SCAN+rVV10": 1.76, "r²SCAN": 1.69, "PBEsol": 1.86, "LDA": 1.94, "HSE06": 1.77}, {"member": "Be", "r²SCAN+rVV10": 1.89, "r²SCAN": 1.79, "PBEsol": 2.11, "LDA": 2.2, "HSE06": 1.88}, {"member": "Sr", "r²SCAN+rVV10": 1.48, "r²SCAN": 1.42, "PBEsol": 1.59, "LDA": 1.67, "HSE06": 1.49}], "agreement": {"margin": 0.015, "all methods": {"on_each_member's_sign": {"agree": 5, "disagree": 0}, "on_each_pair's_order": {"agree": 8, "disagree": 1, "too_close_to_tell": 1}}, "r²SCAN against r²SCAN+rVV10": {"on_each_member's_sign": {"agree": 5, "disagree": 0}, "on_each_pair's_order": {"agree": 9, "disagree": 0, "too_close_to_tell": 1}, "mean_difference": -0.07, "mean_absolute_difference_as_percent_of_the_mean_size": 4.0, "mean_absolute_difference_in_changes_between_members_as_percent_of_their_mean_size": 10.6}, "PBEsol against r²SCAN+rVV10": {"on_each_member's_sign": {"agree": 5, "disagree": 0}, "on_each_pair's_order": {"agree": 9, "disagree": 1}, "mean_difference": 0.126, "mean_absolute_difference_as_percent_of_the_mean_size": 7.2, "mean_absolute_difference_in_changes_between_members_as_percent_of_their_mean_size": 26.0}, "LDA against r²SCAN+rVV10": {"on_each_member's_sign": {"agree": 5, "disagree": 0}, "on_each_pair's_order": {"agree": 8, "disagree": 1, "too_close_to_tell": 1}, "mean_difference": 0.212, "mean_absolute_difference_as_percent_of_the_mean_size": 12.1, "mean_absolute_difference_in_changes_between_members_as_percent_of_their_mean_size": 26.9}, "HSE06 against r²SCAN+rVV10": {"on_each_member's_sign": {"agree": 5, "disagree": 0}, "on_each_pair's_order": {"agree": 10, "disagree": 0}, "mean_difference": 0.008, "mean_absolute_difference_as_percent_of_the_mean_size": 0.7, "mean_absolute_difference_in_changes_between_members_as_percent_of_their_mean_size": 5.8}}}, {"quantity": "the wurtzite phase's d33 with its plane clamped, in pm/V", "methods_and_checks": ["DFT, for one domain at 0 K, from structures that the learned potential PET-MAD proposed. Each functional has its own relaxations. Against measurements, the constants d of stress-free cells in r²SCAN+rVV10 had errors of −22 to +28% (9 values) in AlN and its alloys."], "members": [{"member": "Mg", "r²SCAN+rVV10": 6.31, "r²SCAN": 6.1, "PBEsol": 7.27, "LDA": 7.27, "HSE06": 6.45}, {"member": "Ca", "r²SCAN+rVV10": 6.02, "r²SCAN": 5.82, "PBEsol": 7.0, "LDA": 7.05, "HSE06": 6.13}, {"member": "Zn", "r²SCAN+rVV10": 5.46, "r²SCAN": 5.26, "PBEsol": 6.29, "LDA": 6.27, "HSE06": 5.58}, {"member": "Be", "r²SCAN+rVV10": 6.1, "r²SCAN": 5.78, "PBEsol": 7.43, "LDA": 7.44, "HSE06": 6.18}, {"member": "Sr", "r²SCAN+rVV10": 5.02, "r²SCAN": 4.83, "PBEsol": 5.87, "LDA": 5.88, "HSE06": 5.11}], "agreement": {"margin": 0.05, "all methods": {"on_each_member's_sign": {"agree": 5, "disagree": 0}, "on_each_pair's_order": {"agree": 8, "disagree": 1, "too_close_to_tell": 1}}, "r²SCAN against r²SCAN+rVV10": {"on_each_member's_sign": {"agree": 5, "disagree": 0}, "on_each_pair's_order": {"agree": 9, "disagree": 0, "too_close_to_tell": 1}, "mean_difference": -0.224, "mean_absolute_difference_as_percent_of_the_mean_size": 3.9, "mean_absolute_difference_in_changes_between_members_as_percent_of_their_mean_size": 8.4}, "PBEsol against r²SCAN+rVV10": {"on_each_member's_sign": {"agree": 5, "disagree": 0}, "on_each_pair's_order": {"agree": 9, "disagree": 1}, "mean_difference": 0.99, "mean_absolute_difference_as_percent_of_the_mean_size": 17.1, "mean_absolute_difference_in_changes_between_members_as_percent_of_their_mean_size": 35.1}, "LDA against r²SCAN+rVV10": {"on_each_member's_sign": {"agree": 5, "disagree": 0}, "on_each_pair's_order": {"agree": 9, "disagree": 1}, "mean_difference": 1.0, "mean_absolute_difference_as_percent_of_the_mean_size": 17.3, "mean_absolute_difference_in_changes_between_members_as_percent_of_their_mean_size": 38.2}, "HSE06 against r²SCAN+rVV10": {"on_each_member's_sign": {"agree": 5, "disagree": 0}, "on_each_pair's_order": {"agree": 9, "disagree": 0, "too_close_to_tell": 1}, "mean_difference": 0.108, "mean_absolute_difference_as_percent_of_the_mean_size": 1.9, "mean_absolute_difference_in_changes_between_members_as_percent_of_their_mean_size": 4.7}}}, {"quantity": "the wurtzite phase's thickness coupling kt², in %", "methods_and_checks": ["DFT, for one domain at 0 K, from structures that the learned potential PET-MAD proposed. Each functional has its own relaxations. Against measurements, the coupling of stress-free cells in r²SCAN+rVV10 had errors of −4 to +94% (7 values) in AlN and its alloys."], "members": [{"member": "Mg", "r²SCAN+rVV10": 10.9, "r²SCAN": 10.3, "PBEsol": 12.1, "LDA": 12.9, "HSE06": 11.2}, {"member": "Ca", "r²SCAN+rVV10": 9.5, "r²SCAN": 8.9, "PBEsol": 10.7, "LDA": 11.5, "HSE06": 9.7}, {"member": "Zn", "r²SCAN+rVV10": 8.5, "r²SCAN": 7.9, "PBEsol": 9.5, "LDA": 10.1, "HSE06": 8.7}, {"member": "Be", "r²SCAN+rVV10": 9.0, "r²SCAN": 8.0, "PBEsol": 11.5, "LDA": 12.2, "HSE06": 8.9}, {"member": "Sr", "r²SCAN+rVV10": 6.7, "r²SCAN": 6.1, "PBEsol": 7.7, "LDA": 8.3, "HSE06": 6.8}], "agreement": {"margin": 0.15, "all methods": {"on_each_member's_sign": {"agree": 5, "disagree": 0}, "on_each_pair's_order": {"agree": 8, "disagree": 1, "too_close_to_tell": 1}}, "r²SCAN against r²SCAN+rVV10": {"on_each_member's_sign": {"agree": 5, "disagree": 0}, "on_each_pair's_order": {"agree": 9, "disagree": 0, "too_close_to_tell": 1}, "mean_difference": -0.68, "mean_absolute_difference_as_percent_of_the_mean_size": 7.6, "mean_absolute_difference_in_changes_between_members_as_percent_of_their_mean_size": 8.5}, "PBEsol against r²SCAN+rVV10": {"on_each_member's_sign": {"agree": 5, "disagree": 0}, "on_each_pair's_order": {"agree": 9, "disagree": 1}, "mean_difference": 1.38, "mean_absolute_difference_as_percent_of_the_mean_size": 15.5, "mean_absolute_difference_in_changes_between_members_as_percent_of_their_mean_size": 34.0}, "LDA against r²SCAN+rVV10": {"on_each_member's_sign": {"agree": 5, "disagree": 0}, "on_each_pair's_order": {"agree": 9, "disagree": 1}, "mean_difference": 2.08, "mean_absolute_difference_as_percent_of_the_mean_size": 23.3, "mean_absolute_difference_in_changes_between_members_as_percent_of_their_mean_size": 38.3}, "HSE06 against r²SCAN+rVV10": {"on_each_member's_sign": {"agree": 5, "disagree": 0}, "on_each_pair's_order": {"agree": 10, "disagree": 0}, "mean_difference": 0.14, "mean_absolute_difference_as_percent_of_the_mean_size": 2.0, "mean_absolute_difference_in_changes_between_members_as_percent_of_their_mean_size": 9.6}}}, {"quantity": "the wurtzite phase's C33, in GPa", "methods_and_checks": ["DFT, for one domain at 0 K, from structures that the learned potential PET-MAD proposed. Each functional has its own relaxations. Against measurements, the stiffness of stress-free cells in r²SCAN+rVV10 had errors of −16 to +14% (19 values) in AlN and its alloys."], "members": [{"member": "Mg", "r²SCAN+rVV10": 304.0, "r²SCAN": 304.0, "PBEsol": 277.0, "LDA": 288.0, "HSE06": 300.0}, {"member": "Ca", "r²SCAN+rVV10": 288.0, "r²SCAN": 288.0, "PBEsol": 263.0, "LDA": 274.0, "HSE06": 285.0}, {"member": "Zn", "r²SCAN+rVV10": 323.0, "r²SCAN": 322.0, "PBEsol": 296.0, "LDA": 310.0, "HSE06": 318.0}, {"member": "Be", "r²SCAN+rVV10": 310.0, "r²SCAN": 310.0, "PBEsol": 284.0, "LDA": 296.0, "HSE06": 305.0}, {"member": "Sr", "r²SCAN+rVV10": 295.0, "r²SCAN": 295.0, "PBEsol": 271.0, "LDA": 283.0, "HSE06": 292.0}], "agreement": {"margin": 1.5, "all methods": {"on_each_member's_sign": {"agree": 5, "disagree": 0}, "on_each_pair's_order": {"agree": 10, "disagree": 0}}, "r²SCAN against r²SCAN+rVV10": {"on_each_member's_sign": {"agree": 5, "disagree": 0}, "on_each_pair's_order": {"agree": 10, "disagree": 0}, "mean_difference": -0.2, "mean_absolute_difference_as_percent_of_the_mean_size": 0.1, "mean_absolute_difference_in_changes_between_members_as_percent_of_their_mean_size": 2.4}, "PBEsol against r²SCAN+rVV10": {"on_each_member's_sign": {"agree": 5, "disagree": 0}, "on_each_pair's_order": {"agree": 10, "disagree": 0}, "mean_difference": -25.8, "mean_absolute_difference_as_percent_of_the_mean_size": 8.5, "mean_absolute_difference_in_changes_between_members_as_percent_of_their_mean_size": 9.4}, "LDA against r²SCAN+rVV10": {"on_each_member's_sign": {"agree": 5, "disagree": 0}, "on_each_pair's_order": {"agree": 10, "disagree": 0}, "mean_difference": -13.8, "mean_absolute_difference_as_percent_of_the_mean_size": 4.5, "mean_absolute_difference_in_changes_between_members_as_percent_of_their_mean_size": 10.6}, "HSE06 against r²SCAN+rVV10": {"on_each_member's_sign": {"agree": 5, "disagree": 0}, "on_each_pair's_order": {"agree": 10, "disagree": 0}, "mean_difference": -4.0, "mean_absolute_difference_as_percent_of_the_mean_size": 1.3, "mean_absolute_difference_in_changes_between_members_as_percent_of_their_mean_size": 7.1}}}]}